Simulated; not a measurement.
{"formula": "PrPdSn", "space_group": "Pnma", "property": "Mössbauer parameters", "of": {"nucleus": "119Sn"}, "method": {"name": "r²SCAN", "program": "our DFT code", "known_error": "In our tests its isomer shifts missed 27 measured ones by 0.12 mm/s on average, and its splittings were typically a quarter off, and too large for tin(II)."}, "notes": ["The parameters are for atoms at rest. Velocities are for the γ ray of 23.87 keV. The splitting has the sign of eQVzz, for the excited level's tabulated quadrupole moment Q of −132 mb (Stone, IAEA, INDC(NDS)-0833, 2021).", "The isomer shift is against CaSnO₃ or SnO₂, from the density at the nucleus by a straight line that is fitted to the measured shifts of 27 sites. How well it ranks similar crystals hasn't been tested. Any hyperfine field from the 4f moments of Pr is left out.", "Spin–orbit coupling is left out, which can move the gradients at and beside Sn. In our tests it moved some heavy elements' by next to nothing, and Bi's in Bi₂Se₃ by over half.", "The remaining notes are on the crystal's structure and ground state.", "Pr is calculated as trivalent, with its 4f electrons held in the core, so their moment and levels are left out. Its PAW file is pslibrary's, regenerated with an added f projector that was set by agreement with VASP.", "The ground state's values with spin–orbit coupling are our DFT code's without it, plus the changes that VASP finds in r²SCAN, since our DFT code can't add it with our PAW files that hold 4f electrons in the core."], "structure": {"cell": {"a": 7.588, "b": 4.726, "c": 7.999}, "sites": [["Pr", "4c", -0.0124, 0.25, 0.2019], ["Pd", "4c", 0.1971, 0.25, 0.5836], ["Sn", "4c", 0.3115, 0.25, 0.9119]], "relaxed_in": "r²SCAN", "starting_structure": "a measured one from the Crystallography Open Database"}, "values": {"sites": {"Sn": {"isomer_shift_mm_per_s": 1.76, "quadrupole_splitting_mm_per_s": -0.77, "Vzz_1e21_V_per_m2": 9.28, "asymmetry": 0.09, "Vzz_axis": "at 82° to its shortest bond (to Pd)"}}}, "ground_state": {"method": "r²SCAN", "program": "our DFT code", "energy_above_hull_meV_per_atom": 0, "magnetic_order_without_4f_moments": "none"}, "notes_on_the_results": {"notes": ["By Löwdin's projections, Sn's valence shell holds 1.37 s and 3.08 p electrons, of which the p orbital along the axis of Vzz holds 0.97 electrons, and the two across it 1.05 each on average. These counts move charge from anions to cations, so they compare only between sites with like neighbours, and to about 0.03 electron. In our tests an imbalance of under 0.2 electron followed the gradient poorly. In a few test crystals an s electron was worth about +3.6 mm/s of shift, and a p electron −0.4."]}, "run_times": {"this_property": ["Our DFT code, r²SCAN single point with electric field gradients, 2 runs (12 atoms): 14 s (320 k-points) and 19 s (648 k-points) on 16 vCPUs (AMD EPYC).", "Our DFT code, r²SCAN single point (12 atoms, 320 k-points): 17 s on 16 vCPUs (AMD EPYC).", "Together these used 13 vCPU-minutes."]}}